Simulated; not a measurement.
{"formula": "Rh3Cu5", "space_group": "R-3m", "property": "magnetic moments under pressure", "method": {"name": "r²SCAN, from cells of slightly less and more volume with the shape and atoms relaxed, at 0 K", "program": "dft", "known_error": "In our tests of r²SCAN on three strongly magnetic metals, the net moment's fall with pressure was within 12% of the measured one in two of them, but three times too small in YFe₂, and in 29 crystals whose d ln m/d ln V was 1 or more, another meta-GGA found no magnetic order in half, and typically differed by a factor of two in the rest."}, "caution": "The crystal's structure or ground state is in some doubt; see the notes after the results.", "values": {"log_moment_slope_with_log_volume": 8.34, "hydrostatic_bulk_modulus_GPa": 195}, "structure": {"cell": {"a": 5.234, "c": 12.689}, "sites": [["Rh", "9d", 0.5, 0, 0.5], ["Cu", "3a", 0, 0, 0], ["Cu", "3b", 0, 0, 0.5], ["Cu", "9e", 0.5, 0, 0]], "relaxed_in": "r²SCAN", "starting_structure": "a calculated one from the Alexandria database"}, "ground_state": {"method": "r²SCAN", "program": "dft", "energy_above_hull_meV_per_atom": 51, "magnetic_order": "ferromagnetic", "kind_of_order_is_decided_in_this_method": false}, "notes_on_the_results": {"notes": ["With 2% less and more volume (steps of 0.02 in ln V), and the shape and atoms relaxed, in the same magnetic order, the pressure changes by +4.11 and −3.68 GPa, which is a bulk modulus of 195 GPa. Each 1% of volume changes a by 0.30% and c by 0.39%.", "The integral of the spin density's size, which is 0.15 μB per atom, changes by −15.15% when squeezed and by +18.20% when stretched, so d ln m/d ln V is 8.34. The net moment changes by −0.146 and +0.177 μB per formula unit.", "The remaining notes are on the crystal's structure and ground state.", "The magnetic order is undecided, since the lowest states are too close to rank with confidence. DFT often gives a metal weak moments that the real one lacks, so this one's may not be real."]}, "run_times": {"this_property": ["r²SCAN relaxation in a fixed cell, 5 runs (8 atoms, 1,024 k-points, spin-polarised, 1 step): 14 to 25 s each on 16 vCPUs, summing to 86 s."]}}